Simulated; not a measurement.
{"formula": "NiC2N2H4S4", "space_group": "P2_1/c", "property": "Bader charges", "method": {"name": "r²SCAN+rVV10, with Bader's analysis of the density", "program": "our DFT code", "known_error": "In our tests on over 100 crystals, our DFT code's and VASP's mean charges of an element differed by 0.01 e in the median, and by about 0.3 e at most, in perchlorates, where our DFT code's match a calculation with all the electrons."}, "notes": ["Sites are numbered by element in the order of the structure's list, and are given only where an element's atoms differ by 0.05 e or more.", "A Bader charge is not an oxidation state: in a salt it's usually smaller, and in an alloy it also counts how the atoms share the space.", "Our own script averages the atoms' charges, and gives any maximum of the density on a bond between two like atoms of a non-metal or metalloid to those atoms."], "caution": "The crystal's structure or ground state is in some doubt; see the notes after the results.", "values": {"mean_charges_e": {"Ni": 0.58, "C": 0.21, "N": -1.31, "H": 0.47, "S": -0.07}, "charges_of_unlike_sites_e": {"S1": -0.11, "S2": -0.03, "S3": -0.05, "S4": -0.09}, "mean_basin_volumes_Å3": {"Ni": 13.8, "C": 8.7, "N": 16.1, "H": 3.2, "S": 26.9}}, "structure": {"cell": {"a": 8.903, "b": 9.428, "c": 11.218, "beta": 128.76}, "sites": [["Ni", "4e", 0.2153, 0.1058, 0.1727], ["C", "4e", 0.0988, 0.7025, 0.372], ["C", "4e", 0.465, 0.5108, 0.2766], ["N", "4e", 0.2546, 0.7512, 0.895], ["N", "4e", 0.3129, 0.0428, 0.7541], ["H", "4e", 0.2149, 0.1021, 0.6599], ["H", "4e", 0.2655, 0.7447, 0.3103], ["H", "4e", 0.3, 0.0392, 0.8381], ["H", "4e", 0.3513, 0.6892, 0.9874], ["S", "4e", 0.0526, 0.723, 0.4985], ["S", "4e", 0.0844, 0.1116, 0.2857], ["S", "4e", 0.3583, 0.1092, 0.0688], ["S", "4e", 0.4839, 0.5062, 0.8469]], "relaxed_in": "r²SCAN+rVV10", "starting_structure": "a measured one from the Crystallography Open Database"}, "ground_state": {"method": "r²SCAN+rVV10", "program": "our DFT code", "energy_above_hull_meV_per_atom": 132, "magnetic_order": "none"}, "notes_on_the_results": {"notes": ["The remaining notes are on the crystal's structure and ground state.", "In our tests on crystals of molecules, so narrow a gap in r²SCAN+rVV10 was typically 40 to 50% narrower than HSE06's."]}, "run_times": {"this_property": ["Our DFT code, r²SCAN+rVV10 single point with Bader charges (52 atoms, 60 k-points): 36 s on 16 vCPUs (Intel Xeon)."]}}